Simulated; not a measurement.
{"formula": "Nb3P", "space_group": "I-4", "property": "plasma frequency and Fermi velocity", "method": {"name": "r²SCAN", "program": "The DFT code and BoltzTraP2 26.3.1", "known_error": "In our tests on 28 metals, its plasma frequencies missed the measured ones by 13% in the median and were mostly too high, most of all in the magnets Fe and FeSn, at 1.7 and 2.6 times the measured."}, "notes": ["BoltzTraP2 interpolated the bands from 860 irreducible k-points. The sums over the Fermi surface are at 300 K, without spin–orbit coupling. The plasma frequency is Drude's, unscreened. All electrons are taken to have one mean free path λ, which isn't calculated. Correlations that make electrons heavier are left out.", "The remaining notes are on the crystal's structure and ground state.", "A real form can lie above another if it is made at high pressure or temperature. DFT can also misrank two forms, as r²SCAN puts rutile above anatase, and hcp Co above bcc."], "values": {"plasma_frequency_eV": 1.69, "rms_fermi_velocity_1e5_m_per_s": 1.65, "resistivity_times_mean_free_path_1e-16_ohm_m2": 30.6, "lowest_plasma_frequency_eV": 1.63, "highest_plasma_frequency_eV": 1.79, "resistivity_times_mean_free_path_along_best_axis_1e-16_ohm_m2": 27.4, "resistivity_times_mean_free_path_along_worst_axis_1e-16_ohm_m2": 32.5}, "structure": {"cell": {"a": 10.195, "c": 5.073}, "sites": [["Nb", "8g", 0.0166, 0.1418, 0.2356], ["Nb", "8g", 0.0841, 0.5984, 0.0068], ["Nb", "8g", 0.1885, 0.7171, 0.5073], ["P", "8g", 0.0299, 0.2075, 0.7345]], "relaxed_in": "r²SCAN", "starting_structure": "a calculated one from the Materials Project"}, "ground_state": {"method": "r²SCAN", "program": "dft", "energy_above_hull_meV_per_atom": 28, "magnetic_order": "none"}, "notes_on_the_results": {"notes": ["The plasma frequency is 1.63 eV in the ab plane and 1.79 along c, with a root mean square of 1.69.", "The resistivity times λ is 32.5 × 10⁻¹⁶ Ω m² in the ab plane and 27.4 along c, with a harmonic mean of 30.6.", "The remaining notes are on the crystal's structure and ground state.", "The crystal lies 28 meV per atom above another structure of this formula, one from the Materials Project in space group P4_2/n."]}, "run_times": {"this_property": ["r²SCAN single point with band energies, 7 runs (16 atoms, 160 k-points): from 11 s (bands at 50 k-points) to 79 s (bands at 860 k-points) on 16 vCPUs (AMD EPYC), summing to 4.2 min.", "BoltzTraP2, band interpolation and Boltzmann transport, 4 runs (16 atoms): from 3 s (8 bands, 50 irreducible k-points) to 9 s (9 bands, 860 irreducible k-points) on 4 vCPUs (AMD EPYC), summing to 20 s.", "Together these used 68 vCPU-minutes."]}}